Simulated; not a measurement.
{"material": "amorphous Ta₀.₈La₀.₂O₁.₉₇N₀.₂₂ on monolayer WSe₂", "family": "amorphous insulators on monolayer channels", "design": {"channel": "WSe2", "host": "Ta", "guest": "La", "share": 0.2, "nitrogen": 0.1}, "what": "one cell of amorphous Ta₀.₈La₀.₂O₁.₉₇N₀.₂₂", "formula": "La6Ta24N6O60", "method": "Quenched from the melt with the learned potential PET-MAD, which also gave the vibrations, and relaxed with its cell in r²SCAN (our DFT code). The gap with vibrations is from one snapshot, so its difference from the gap at rest is noisy. A gap is at Γ. It passes over one filled level for every 20 anions, and up to as many empty ones that are spread over fewer than ten atoms. The optical permittivity is from r²SCAN in VASP.", "check_against_measurements": {"summary": "This method failed its check, against 20 barriers for holes by photoemission on MoS₂ and WS₂ of one or more layers. A change of insulator was 1.31 eV off (root mean square), where 0.5 was allowed and predicting no change gives 1.28. The values were 1.0 eV off, and the worst, one each of TiO₂ and ZnO, 2.5 eV. Three changes of channel on silica were 0.95 eV off, against 0.57. Six conduction edges by internal photoemission were from 0.4 eV too low to 1.4 eV too high. These figures are from before hydrogen was tethered to the anions in the melt. The channel's gap, which the barrier for electrons subtracts, is unchecked, as are the density, the permittivity and the bonds.", "properties": {}}, "caveats": ["By our own rule, a cell is partly crystallised if its cations' strongest Bragg peak is over half a perfect crystal's. Glassy ones have 0.15 to 0.4 of it, and some lie between.", "The hybrid's gaps of these glasses can miss those of real films by about 2 eV either way. Silica's is 9.9 eV against a measured 8.9 (Afanas'ev and Stesmans, 2000)."], "quench_ps": 13.8, "partly_crystallised": false, "density_g_cm3": 7.316, "optical_permittivity_zz": 4.264, "gap_ev": {"r2scan": 3.627, "hse06": 4.572, "dielectric_dependent_pbe0": 5.197, "dielectric_dependent_pbe0_with_vibrations": 5.035}, "cations": {"La": {"anions_around": 8.0, "median_bond_angstrom": 2.532}, "Ta": {"anions_around": 5.583, "median_bond_angstrom": 1.968}}, "largest_force_left_ev_angstrom": 0.063, "structure_from_learned_potential": {"lattice_angstrom": [[11.494, 0.0, 0.0], [0.0, 11.494, 0.0], [0.0, 0.0, 11.494]], "sites_fractional": [["O", 0.4288, 0.3592, 0.4104], ["O", 0.7156, 0.6056, 0.8253], ["La", 0.3903, 0.7745, 0.4232], ["Ta", 0.9618, 0.6945, 0.595], ["O", 0.0092, 0.4554, 0.1948], ["O", 0.2059, 0.4747, 0.6664], ["O", 0.9075, 0.1806, 0.5148], ["O", 0.1789, 0.7876, 0.3552], ["Ta", 0.7695, 0.7849, 0.162], ["Ta", 0.2798, 0.1125, 0.5628], ["O", 0.2933, 0.2862, 0.5975], ["Ta", 0.0764, 0.4478, 0.5792], ["O", 0.9186, 0.2871, 0.0982], ["La", 0.6815, 0.9939, 0.9526], ["O", 0.9054, 0.8325, 0.2412], ["O", 0.4602, 0.4809, 0.6264], ["Ta", 0.8587, 0.4805, 0.1218], ["O", 0.7964, 0.1485, 0.2533], ["O", 0.0339, 0.5915, 0.4797], ["O", 0.3313, 0.1579, 0.4074], ["Ta", 0.34, 0.4335, 0.0845], ["N", 0.3354, 0.1147, 0.7265], ["O", 0.4703, 0.6132, 0.814], ["Ta", 0.6519, 0.0099, 0.3292], ["Ta", 0.4444, 0.7104, 0.1186], ["O", 0.568, 0.8983, 0.411], ["La", 0.6991, 0.8922, 0.5947], ["O", 0.0777, 0.7094, 0.1669], ["N", 0.8069, 0.8084, 0.0086], ["O", 0.0679, 0.815, 0.5653], ["O", 0.9489, 0.5807, 0.9833], ["O", 0.0229, 0.3136, 0.6552], ["La", 0.8411, 0.4186, 0.7925], ["Ta", 0.5847, 0.5699, 0.6924], ["Ta", 0.0781, 0.8605, 0.2563], ["O", 0.1191, 0.1015, 0.5929], ["O", 0.1731, 0.9469, 0.1565], ["Ta", 0.8107, 0.7332, 0.8589], ["O", 0.1059, 0.1977, 0.0474], ["O", 0.8069, 0.6211, 0.1802], ["Ta", 0.3354, 0.7015, 0.8178], ["Ta", 0.0756, 0.2932, 0.1753], ["Ta", 0.9084, 0.1014, 0.3747], ["Ta", 0.9503, 0.1978, 0.9466], ["O", 0.5645, 0.1459, 0.3706], ["O", 0.0675, 0.1261, 0.8221], ["O", 0.96, 0.028, 0.9831], ["O", 0.4059, 0.8729, 0.1914], ["O", 0.763, 0.4086, 0.0071], ["O", 0.4393, 0.3587, 0.1883], ["N", 0.3071, 0.9428, 0.5352], ["O", 0.1243, 0.9157, 0.7696], ["O", 0.6918, 0.4535, 0.6633], ["O", 0.0863, 0.8126, 0.9695], ["Ta", 0.3393, 0.9965, 0.1048], ["La", 0.1677, 0.5697, 0.3064], ["O", 0.6021, 0.7296, 0.1539], ["O", 0.4454, 0.5567, 0.0517], ["Ta", 0.1058, 0.9704, 0.92], ["O", 0.5647, 0.0169, 0.7896], ["N", 0.2831, 0.7106, 0.6579], ["O", 0.6874, 0.9393, 0.1811], ["O", 0.9416, 0.7365, 0.7636], ["O", 0.7665, 0.3929, 0.2292], ["O", 0.883, 0.998, 0.6644], ["O", 0.3575, 0.87, 0.7794], ["O", 0.3633, 0.6574, 0.247], ["O", 0.5909, 0.6991, 0.5995], ["O", 0.7233, 0.8485, 0.7956], ["O", 0.1653, 0.4075, 0.4461], ["O", 0.2069, 0.5484, 0.0829], ["O", 0.4775, 0.0143, 0.0028], ["O", 0.8637, 0.2013, 0.7913], ["O", 0.7742, 0.17, 0.9947], ["O", 0.5879, 0.2068, 0.1614], ["Ta", 0.9648, 0.1311, 0.6694], ["Ta", 0.34, 0.4335, 0.5258], ["O", 0.9536, 0.5364, 0.6687], ["O", 0.1979, 0.6296, 0.8752], ["N", 0.2613, 0.0214, 0.9525], ["Ta", 0.4401, 0.2306, 0.3018], ["O", 0.0234, 0.987, 0.3553], ["Ta", 0.735, 0.2556, 0.1359], ["Ta", 0.0965, 0.6513, 0.0092], ["O", 0.8251, 0.7439, 0.5388], ["La", 0.2085, 0.289, 0.7994], ["N", 0.7802, 0.9973, 0.4262], ["O", 0.0133, 0.3417, 0.8938], ["O", 0.3559, 0.1321, 0.1869], ["O", 0.0267, 0.2111, 0.3024], ["Ta", 0.4059, 0.0153, 0.8351], ["O", 0.2211, 0.3649, 0.1995], ["O", 0.3695, 0.7695, 0.9811], ["O", 0.3269, 0.3493, 0.9523], ["Ta", 0.2109, 0.856, 0.6399], ["O", 0.3168, 0.5802, 0.4535]]}, "structure_after_r2scan": {"lattice_angstrom": [[10.674, 0.2, 0.417], [0.2, 11.748, 0.252], [0.417, 0.252, 11.283]], "sites_fractional": [["O", 0.4383, 0.3623, 0.3761], ["O", 0.702, 0.5971, 0.8271], ["La", 0.3905, 0.7647, 0.4249], ["Ta", 0.9512, 0.6858, 0.617], ["O", 0.0132, 0.4593, 0.212], ["O", 0.2276, 0.4596, 0.6664], ["O", 0.8931, 0.1692, 0.5404], ["O", 0.1656, 0.7878, 0.3556], ["Ta", 0.7577, 0.7944, 0.1687], ["Ta", 0.3073, 0.1066, 0.5318], ["O", 0.3156, 0.2774, 0.5839], ["Ta", 0.0825, 0.4447, 0.5916], ["O", 0.9166, 0.3062, 0.1186], ["La", 0.7389, 0.0133, 0.9125], ["O", 0.8999, 0.8233, 0.259], ["O", 0.4978, 0.4683, 0.6037], ["Ta", 0.8469, 0.4877, 0.1482], ["O", 0.791, 0.1673, 0.2698], ["O", 0.0246, 0.5894, 0.4945], ["O", 0.2585, 0.189, 0.3819], ["Ta", 0.3712, 0.4313, 0.0609], ["N", 0.3636, 0.0974, 0.6944], ["O", 0.459, 0.6141, 0.7721], ["Ta", 0.6258, 0.0283, 0.3411], ["Ta", 0.4343, 0.7082, 0.0964], ["O", 0.5511, 0.9023, 0.4178], ["La", 0.6611, 0.8851, 0.6046], ["O", 0.0938, 0.712, 0.1598], ["N", 0.815, 0.8148, 0.0126], ["O", 0.0105, 0.8309, 0.5618], ["O", 0.938, 0.581, 0.9953], ["O", 0.0241, 0.3079, 0.662], ["La", 0.8302, 0.416, 0.8146], ["Ta", 0.6086, 0.5798, 0.6618], ["Ta", 0.0717, 0.8615, 0.2465], ["O", 0.1245, 0.0807, 0.6056], ["O", 0.1651, 0.9438, 0.1152], ["Ta", 0.7958, 0.7217, 0.8761], ["O", 0.1083, 0.1929, 0.0741], ["O", 0.7964, 0.6281, 0.2055], ["Ta", 0.3313, 0.7227, 0.783], ["Ta", 0.0825, 0.2998, 0.1947], ["Ta", 0.8942, 0.1083, 0.3873], ["Ta", 0.9551, 0.205, 0.9768], ["O", 0.4718, 0.1202, 0.4214], ["O", 0.0795, 0.1237, 0.8366], ["O", 0.9535, 0.0321, 0.9982], ["O", 0.3918, 0.8599, 0.1766], ["O", 0.7424, 0.4245, 0.0366], ["O", 0.5086, 0.3406, 0.1364], ["N", 0.2933, 0.9468, 0.5005], ["O", 0.1741, 0.9105, 0.7787], ["O", 0.7318, 0.4646, 0.6456], ["O", 0.0761, 0.8115, 0.963], ["Ta", 0.3594, 0.9945, 0.0834], ["La", 0.1658, 0.5748, 0.31], ["O", 0.598, 0.7321, 0.1289], ["O", 0.4685, 0.5593, 0.0251], ["Ta", 0.1169, 0.9683, 0.9346], ["O", 0.6041, 0.037, 0.7556], ["N", 0.2559, 0.7446, 0.6316], ["O", 0.68, 0.9427, 0.2022], ["O", 0.9447, 0.7357, 0.7831], ["O", 0.743, 0.3975, 0.2595], ["O", 0.8882, 0.9978, 0.7267], ["O", 0.4434, 0.8578, 0.7405], ["O", 0.3621, 0.6416, 0.2334], ["O", 0.5624, 0.6958, 0.5526], ["O", 0.7002, 0.8332, 0.8094], ["O", 0.1705, 0.4108, 0.4464], ["O", 0.2155, 0.5337, 0.0671], ["O", 0.5123, 0.9985, 0.982], ["O", 0.8552, 0.2, 0.8226], ["O", 0.7622, 0.1928, 0.0291], ["O", 0.576, 0.1694, 0.2341], ["Ta", 0.9646, 0.132, 0.6885], ["Ta", 0.3636, 0.4283, 0.519], ["O", 0.9753, 0.5372, 0.7067], ["O", 0.1938, 0.6378, 0.8552], ["N", 0.2855, 0.0323, 0.9316], ["Ta", 0.4027, 0.233, 0.2895], ["O", 0.0158, 0.9978, 0.334], ["Ta", 0.694, 0.2823, 0.1575], ["Ta", 0.0974, 0.651, 0.0021], ["O", 0.7826, 0.6977, 0.6061], ["La", 0.238, 0.2653, 0.7906], ["N", 0.7537, 0.0128, 0.448], ["O", 0.0222, 0.3354, 0.8998], ["O", 0.3578, 0.1222, 0.1696], ["O", 0.0197, 0.2314, 0.3297], ["Ta", 0.4367, 0.0018, 0.8079], ["O", 0.263, 0.3465, 0.1966], ["O", 0.3533, 0.7691, 0.9584], ["O", 0.3572, 0.3562, 0.9282], ["Ta", 0.1662, 0.8868, 0.6128], ["O", 0.3246, 0.5744, 0.456]]}, "run_times": ["r²SCAN and HSE06 on the channel in our DFT code, 2 runs (3 to 12 atoms): 24 to 45 s each on 16 vCPUs (AMD EPYC, Intel Xeon).", "melt, quench and vibrations of the glass with PET-MAD, 6 runs (96 atoms): 2,032 to 2,554 s each on 4 vCPUs (AMD EPYC).", "r²SCAN relaxation of the glass in our DFT code, 6 runs (96 atoms): 201 to 747 s each on 16 vCPUs (AMD EPYC, Intel Xeon).", "levels of the glass in our DFT code, once with HSE06 and twice with dielectric-dependent PBE0, 6 runs (96 atoms): 239 to 379 s each on 16 vCPUs (AMD EPYC, Intel Xeon).", "melt and quench of the film with PET-MAD, 16 runs (127 atoms): 1,803 to 2,802 s each on 4 vCPUs (AMD EPYC).", "relaxation of the sheet on the film with PET-MAD and D3, 16 runs (163 atoms): 360 to 1,049 s each on 4 vCPUs (AMD EPYC).", "r²SCAN+rVV10 relaxation of the stack in our DFT code, 16 runs (163 atoms): 88 to 225 s each on 16 vCPUs (AMD EPYC, Intel Xeon)."]}